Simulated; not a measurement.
{"formula": "Ca4ZnO5", "space_group": "I4", "property": "relaxed structure and formation energy", "method": {"name": "r²SCAN", "program": "dft", "known_error": "On oxides and halides in our tests, it missed measured formation enthalpies by 0.07 eV per atom and volumes by 1% on average. Its competing phases and elements may have used any of our builds. Put on one zero, their energies agreed within 0.13 meV per atom in nine of ten, but about one magnetic run in fifty ended in another state."}, "notes": ["A learned potential took the relaxation's first steps, and DFT finished it. No distortion of lower symmetry was looked for, except any that an order of spins or orbitals brings, so the crystal may be unstable against one.", "The hull is built from a list of measured and predicted phases of these elements, in the same method. Most of those were relaxed by a learned potential and then loosely by DFT, which in a few left the potential's cell as it was.", "A label such as O1 counts that element's sites, in the structure's order.", "The formation energy is relative to fcc Ca, hcp Zn and O₂ molecules.", "Our list of phases has no other structure of this formula, so none was compared.", "The gap in r²SCAN is typically 20 to 30% too narrow, by our tests."], "structure": {"cell": {"a": 7.385, "c": 4.776}, "sites": [["Ca", "8c", 0.1011, 0.2965, 0], ["Zn", "2a", 0, 0, 0.4659], ["O", "2a", 0, 0, 0.0358], ["O", "8c", 0.0942, 0.2891, 0.5036]], "relaxed_in": "r²SCAN", "before_relaxation": {"source": "a calculated one from the Alexandria database", "space_group": "I4", "cell": {"a": 7.465, "c": 4.825}, "sites": [["Ca", "8c", 0.1017, 0.2967, 0], ["Zn", "2a", 0, 0, 0.4662], ["O", "2a", 0, 0, 0.0343], ["O", "8c", 0.095, 0.2909, 0.5037]]}}, "values": {"formation_energy_eV_per_atom": -2.841, "energy_above_hull_meV_per_atom": 61, "cohesive_energy_eV_per_atom": 5.24, "band_gap_eV": 3.88, "gap_is_direct": false, "least_direct_gap_eV": 3.95, "density_g_per_cm3": 3.9, "volume_Å3_per_atom": 13.02, "magnetic_order": "none", "dimensions_of_bonding": 3, "is_polar": true, "nearest_neighbours_Å": {"Zn–O": 2.05, "Ca–O": 2.32}, "neighbours": {"Ca": "6 O at 2.32 to 2.44 Å [CaO₆ octahedron, angles 84 to 93°]", "Zn": "6 O (1 at 2.05, 4 at 2.25 and 1 at 2.72 Å) [ZnO₆ octahedron, uneven bonds, angles 85 to 95°]", "O1": "2 Zn at 2.05 and 2.72 Å and 4 Ca at 2.32 Å", "O2": "1 Zn at 2.25 Å and 5 Ca at 2.34 to 2.44 Å"}, "shortest_distances_of_other_pairs_Å": {"Ca–Zn": 3.21, "Ca–Ca": 3.27}, "lowest_mixture_of_other_formulas": [{"formula": "CaO", "space_group": "Fm-3m", "share_of_atoms": 0.8, "formation_energy_eV_per_atom": -3.219, "structure_is_from": "the Materials Project"}, {"formula": "ZnO", "space_group": "P6_3mc", "share_of_atoms": 0.2, "formation_energy_eV_per_atom": -1.636, "structure_is_from": "the Materials Project"}], "energy_above_that_mixture_meV_per_atom": 61}, "notes_on_the_results": {"notes": ["Through its 6 O, Ca shares edges with 9 Ca and 3 Zn, and corners with 5 Ca (Ca–O–Ca 172 to 176°) and 1 Zn. Through its 6 O, Zn shares edges with 12 Ca, and corners with 4 Ca and 2 Zn (Zn–O–Zn 180°).", "The relaxed crystal is itself among the listed phases, one from Alexandria.", "No moments survive from a start with parallel spins.", "The band gap is indirect, from the zone-boundary point k = (0.5, 0, 0.5) to Γ. The least direct gap lies at Γ. Here k is in the reciprocal axes of the conventional cell."]}, "run_times": {"relaxation_and_ground_state": ["The learned potential PET-MAD, first guess at the structure, which DFT may not use (10 atoms): 30 s on 4 vCPUs (Intel Xeon).", "r²SCAN single point, 2 runs (10 atoms): 9 s (320 k-points) and 12 s (81 k-points, spin-polarised) on 4 vCPUs.", "r²SCAN relaxation (10 atoms, 81 k-points, 4 steps): 7 s on 4 vCPUs (Intel Xeon 6975P-C).", "r²SCAN single point with band energies (10 atoms, 81 k-points, bands at 61 k-points): 4 s on 16 vCPUs (AMD EPYC).", "r²SCAN single point with band energies, 2 runs (10 atoms, 81 k-points): 5 s (bands at 10 k-points) and 13 s (bands at 20 k-points) on 4 vCPUs (Intel Xeon).", "Together these used 6.1 vCPU-minutes."]}}